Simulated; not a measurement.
{"property": "local vibrational modes of a defect", "host": "germanium", "formula": "Ge", "defect": "As on a site of Ge paired with B on a site of Ge", "symbol": "As_Ge–B_Ge", "charge": "0", "space_group_of_the_host": "Fd-3m", "series": ["Local modes of B on a site of Ge paired with another defect, in germanium", "Local modes of As_Ge–B_Ge in germanium, by charge", "Local modes of As_Ge–B_Ge(0) across hosts"], "method": "Every value is calculated by DFT, and not measured, in the plane-wave PAW program VASP 6.6.1, and is in the meta-GGA r²SCAN unless it's under another method's name. The cell has 64 sites, on the measured lattice (at 298 K, doi:10.1107/S0021889875010965), with a shifted 2×2×2 k-mesh, a cutoff of 500 eV and the PAW files As_GW, B_GW and Ge_d. Each run began with a rough one in PBEsol. The form and spin that it starts from were the lowest at this charge in HSE06, in a search of many sites, shapes and spins in our DFT code, on an earlier build, in which this charge is stable for some Fermi levels. That leaves out states whose carrier spreads into the host's bands. Such a search misses a lower form in about 4% of cases. r²SCAN relaxed that start, and moved the light atom (B#1) by ±0.02 Å along three axes. The other force constants began as the perfect supercell's in r²SCAN, with guessed springs for new bonds. Those that a local mode needs were then calculated, by further moves along it, until at least 95% of it lay along calculated moves. That analysis is by our own code. To compare methods, r²SCAN, the screened hybrid HSE06 and the GGAs PBEsol and RPBE were each set to relax the defect in a cell of 64 sites with one k-point, and to move it there along the highest of those modes, up to three (only the highest of a degenerate set), allowing for a small change in their shape. All keep that one lattice. Each method's own would change its values. There is no dispersion term, spin–orbit coupling, temperature or zero-point expansion of the lattice.", "lab_check": "For modes of heavier atoms, r²SCAN passed a check against 45 measured lines in semiconductors, with none in an oxide. It found no mode for one. Its harmonic values of the rest were 2.0% off on average and 9% at worst, and its changes between defects in one host were 8% off, with the right sign in 269 of the 270 that were over 3%. HSE06 was about 2% off, and PBEsol and RPBE 3 to 4% too low. Over both H and heavier atoms, 45 isotope shifts were 4.6% off. Most of the measured lines were read in abstracts, reviews and tables, and no mode in a gap of the host's bands was among them.", "known_error": "No larger cell was tried in this host. In silicon, a cell of this size with this k-mesh mostly gave wavenumbers up to 3% lower than one of 216 sites, and another structure for H beside Pt or Ag. Harder PAW files at 950 eV changed 115 defects' modes by 0.5% on average and 7% at most. Moving every atom changed three defects' by at most 0.2%. A mode near a band's edge can count as local in one cell and not in another, and one can be missed if it's weakly localised, above all in a gap, or if it lies mostly on a displaced neighbour. Under 1,000 cm⁻¹ HSE06's values, which come from its forces, are now and then rough. ", "definitions": "A local mode here lies outside the perfect crystal's phonon bands (over 1% above their top, or in a gap and 2.5% clear of them), and has at least 30% of its kinetic energy on the light atoms and their neighbours. The defect's other atoms may have modes of their own, which are given apart, and only where they were calculated and lie over 2% above the bands. The point group is that of the atoms within about 3 Å of the defect, to 0.05 Å. Modes that it makes degenerate are given as one, at their mean, since the cell's shape and its k-points can split them, and can lower the point group too. Wavenumbers are harmonic unless they're called anharmonic, and are for each element's commonest isotope. Whether a mode shows in infrared absorption or Raman scattering isn't calculated. A light atom's force constants and own wavenumbers are with every other atom held, along its three principal axes, and aren't lines of a spectrum. Its quartiles are those of the wavenumbers among which its kinetic energy along that axis is shared once all atoms move. Inside the host's bands these are rough, since they rest mostly on the perfect crystal's force constants, and are no sharp lines. A small v is a vacancy.", "structure_in_r²SCAN": {"shape": "One As lies on a 4-fold site of Ge, with 1 B at 2.19 Å and 3 Ge at 2.53 Å. One B lies on a 4-fold site of Ge, with 3 Ge at 2.16 Å and 1 As at 2.19 Å. Those two atoms are 2.19 Å apart.", "point_group": "C3v", "atoms_Å": {"B#1": "0.000 0.000 0.000", "Ge#2": "1.252 -1.248 1.248", "Ge#3": "-1.248 -1.248 -1.252", "Ge#4": "-1.247 1.252 1.248", "As#5": "1.265 1.265 -1.265"}, "largest_force_left_eV/Å": 0.008}, "electrons_in_r²SCAN": {"net_spin_μB": 0, "least_gap_within_one_spin_at_the_k_point_eV": 0.83, "energies_of_other_net_spins_above_it_unrelaxed_with_64_sites_and_one_k_point_eV": {"2 μB": 0.76}}, "top_of_the_host's_phonon_bands_in_r²SCAN": "297 cm⁻¹, from the force constants of a perfect cell of 216 sites.", "local_modes": [{"r²SCAN_wavenumber_cm⁻¹": 537, "degeneracy": 2, "split_in_this_cell_into_cm⁻¹": [537, 537], "lies": "81% above the host's phonon bands", "shares_of_its_kinetic_energy": {"B#1": 0.93, "Ge#2": 0.02, "Ge#3": 0.02, "Ge#4": 0.02}, "isotopes_in_r²SCAN": [{"change": "¹⁰B in place of ¹¹B at B#1", "wavenumber_cm⁻¹": 561, "shift_cm⁻¹": 24.4}], "by_method_with_64_sites_and_one_k_point_cm⁻¹": {"r²SCAN": 546, "HSE06": 564, "PBEsol": 546, "RPBE": 558}, "methods'_range_as_%_of_their_mean": 3.3}, {"r²SCAN_wavenumber_cm⁻¹": 468, "degeneracy": 1, "lies": "58% above the host's phonon bands", "shares_of_its_kinetic_energy": {"B#1": 0.93, "As#5": 0.03}, "moves_for_a_longest_of_1": {"B#1": "-0.58 -0.58 0.58", "As#5": "0.04 0.04 -0.04"}, "changes_of_bonds_with_those_moves": {"B#1–Ge#3": -0.37, "B#1–Ge#4": -0.37, "B#1–Ge#2": -0.37, "B#1–As#5": 1.07}, "direction_of_B#1's_move": "0° from a ⟨111⟩ direction", "isotopes_in_r²SCAN": [{"change": "¹⁰B in place of ¹¹B at B#1", "wavenumber_cm⁻¹": 490, "shift_cm⁻¹": 21.2}], "by_method_with_64_sites_and_one_k_point_cm⁻¹": {"r²SCAN": 449, "HSE06": 470, "PBEsol": 462, "RPBE": 476}, "methods'_range_as_%_of_their_mean": 5.7}], "light_atoms_in_r²SCAN": [{"atom": "B#1", "neighbours_Å": {"Ge#3": 2.163, "Ge#4": 2.163, "Ge#2": 2.163, "As#5": 2.191}, "principal_axes": [{"axis": "0.23 0.57 0.79", "force_constant_eV/Å²": 11.0, "own_wavenumber_cm⁻¹": 521, "quartiles_cm⁻¹": [540, 540, 540]}, {"axis": "0.78 -0.59 0.19", "force_constant_eV/Å²": 11.0, "own_wavenumber_cm⁻¹": 520, "quartiles_cm⁻¹": [540, 540, 540]}, {"axis": "0.58 0.58 -0.58", "force_constant_eV/Å²": 8.32, "own_wavenumber_cm⁻¹": 453, "quartiles_cm⁻¹": [470, 470, 470]}]}], "bonds_by_method_with_64_sites_and_one_k_point_Å": {"mean from B#1 to Ge#3, Ge#4 and Ge#2": {"r²SCAN": 2.159, "HSE06": 2.155, "PBEsol": 2.148, "RPBE": 2.145}}, "host_crystal": {"primitive_cell_Å": ["0.0000 2.8289 -2.8289", "-2.8285 -2.8288 0.0000", "0.0000 2.8289 2.8289"], "supercell_matrices": {"64 sites": [[2, 4, 2], [2, 0, 2], [2, 0, -2]]}}, "run_times": ["r²SCAN relaxation, force constants and local modes, in VASP, in the small cell, on a 2×2×2 k-mesh (64 atoms): 3,686 s on 32 vCPUs (AMD EPYC).", "r²SCAN relaxation and displacements, in VASP, in the small cell (64 atoms): 1,287 s on 16 vCPUs (AMD EPYC).", "HSE06 relaxation and displacements, in VASP, in the small cell (64 atoms): 1,806 s on 32 vCPUs (Intel Xeon).", "PBEsol relaxation and displacements, in VASP, in the small cell (64 atoms): 763 s on 16 vCPUs (AMD EPYC).", "RPBE relaxation and displacements, in VASP, in the small cell (64 atoms): 510 s on 16 vCPUs (AMD EPYC).", "r²SCAN single point at another spin, in VASP, in the small cell (64 atoms): 290 s on 32 vCPUs (AMD EPYC)."]}